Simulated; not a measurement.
{"formula": "BiOI", "space_group": "P4/nmm", "property": "the optical frequencies, with the atoms that move in each", "method": {"name": "lattice dynamics at Γ, starting from the crystal as relaxed in HSE06", "program": "our DFT code", "run_in": "HSE06", "as_run": ["Our DFT code calculated the vibrations at Γ by perturbation theory in HSE06, for the relaxed crystal. The force constants come from a coarser k-mesh than usual, and are corrected by the change that r²SCAN shows between the two."], "in_general": "The harmonic frequencies at the zone centre of the primitive cell are calculated in the ground state's own method and magnetic order, for a metal or an insulator. They leave out the longitudinal shift, anharmonicity and the rest of the zone, so they can't show that a crystal is stable. Against 15 or more crystals' measurements, r²SCAN's and HSE06's highest frequency was typically 2 or 3% off, more if soft. Our DFT code gives the force constants, or VASP the forces on displaced atoms, from which our own scripts take them. The scripts impose the crystal's symmetry and the acoustic sum rule, and find the modes."}, "notes": ["Our DFT code calculated the vibrations at Γ by perturbation theory in HSE06, for the relaxed crystal. The force constants come from a coarser k-mesh than usual, and are corrected by the change that r²SCAN shows between the two."], "values": {"lowest_optical_vibration_at_Γ_in_cm⁻¹": 38, "highest_vibration_at_Γ_without_the_longitudinal_shift_in_cm⁻¹": 471}, "structure": {"origin_choice": 2, "cell": {"a": 3.985, "c": 10.079}, "sites": [["Bi", "2c", 0.25, 0.25, 0.1204], ["O", "2a", 0.75, 0.25, 0], ["I", "2c", 0.25, 0.25, 0.6949]], "relaxed_in": "HSE06", "starting_structure": "a measured one from the Crystallography Open Database"}, "notes_on_the_results": {"notes": ["Optical vibrations at Γ in cm⁻¹, each with the element that has the largest share of its kinetic energy: 38 (×2, 61% I), 44 (×2, 67% I), 62 (×2, 67% Bi), 81 (94% I), 100 (64% I), 157 (94% Bi), 233 (×2, 95% O), 364 (100% O), 400 (×2, 100% O), 471 (94% O). In a polar crystal these are the transverse frequencies.", "Each element's frequency in cm⁻¹, if one of its atoms moved in every primitive cell, all in step, with the other atoms held, as a root mean square over sites and directions: Bi 91, O 357 and I 65. That leaves out the forces between an atom and its own copies, the nearest 4.0 Å away, so an atom that moved alone could be far faster. The root mean square of all the frequencies at Γ, with the three acoustic ones as zero, is 216 cm⁻¹."]}, "run_times": {"this_calculation": ["Our DFT code, HSE06 DFPT Γ-point phonons with their ground state (6 atoms, 72 k-points): 1.9 min on 16 vCPUs (AMD EPYC).", "Our DFT code, r²SCAN DFPT Γ-point phonons with their ground state (6 atoms, 72 k-points): 21 s on 4 vCPUs (AMD EPYC).", "Our DFT code, r²SCAN DFPT Γ-point phonons with their ground state (6 atoms, 100 k-points): 11 s on 16 vCPUs (AMD EPYC).", "Together these used 34 vCPU-minutes."]}}